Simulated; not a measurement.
{"formula": "Hg3PuO2F6", "space_group": "Cmmm", "property": "relaxed structure and formation energy", "method": {"name": "r²SCAN+rVV10", "program": "dft", "known_error": "On compounds of Pa to Cm in our tests, with or without rVV10, it missed over 50 measured formation enthalpies by 0.07 to 0.08 eV per atom and 147 volumes by 2.2% on average."}, "notes": ["DFT took every step of the relaxation. No distortion of lower symmetry was looked for, except any that an order of spins or orbitals brings, so the crystal may be unstable against one.", "The values with spin–orbit coupling rest on a further run, with no atom moved and the spins started along c. All the others leave it out. With Pa to Cm we haven't tested the coupling's effect on the formation energy against measurement, and it can differ much between functionals and between programs.", "The hull is built from a list of measured and predicted phases of these elements, in the same method. Most of those were relaxed by a learned potential and then loosely by DFT, which in a few left the potential's cell as it was.", "In our tests the cohesive energies of Th to Cm missed by up to 1 eV per atom.", "The density takes Pu's mass number as 244.", "A label such as Hg1 counts that element's sites, in the structure's order.", "Our list of phases has no other structure of this formula, so none was compared.", "A partly filled 5f shell has several states in r²SCAN, and a calculation can end in one that is up to 0.1 eV per atom above the lowest, with another gap and another ranking of the magnetic orders.", "The moments on plutonium are the spins alone, without the orbital moment, which opposes the spin and is usually as large or larger. The real moments on plutonium, and their order, may be quite different, or they may vanish.", "Plutonium has no stable isotope, so this crystal is radioactive.", "With spin–orbit coupling a gap in r²SCAN+rVV10 is usually too narrow, so it needn't be nearer the real one than the gap without.", "r²SCAN+rVV10 can choose the wrong magnetic order, or give one to a crystal that really has none."], "caution": "Some of these results are doubtful; see the notes after them.", "values": {"formation_energy_eV_per_atom": -2.211, "energy_above_hull_meV_per_atom": 0, "cohesive_energy_eV_per_atom": 3.62, "band_gap_eV": 1.19, "gap_is_direct": true, "least_direct_gap_eV": 1.19, "density_g_per_cm3": 9.04, "volume_Å3_per_atom": 15.18, "magnetic_order": "ferromagnetic", "kind_of_order_is_decided_in_this_method": false, "net_moment_μB_per_formula_unit": 4.0, "formation_energy_with_spin_orbit_eV_per_atom": -2.217, "band_gap_with_spin_orbit_eV": 1.05, "dimensions_of_bonding": 3, "is_polar": false, "nearest_neighbours_Å": {"Hg–O": 2.01, "Pu–F": 2.16, "F–F": 2.36}, "neighbours": {"Hg1": "2 O at 2.01 Å (180° apart)", "Hg2": "2 O at 2.09 Å (180° apart) and 6 F (2 at 2.60 and 4 at 2.63 Å)", "Pu": "8 F (4 at 2.16 and 4 at 2.37 Å) [distorted PuF₈ cube]", "O": "3 Hg (1 at 2.01 and 2 at 2.09 Å)", "F1": "1 F at 2.36 Å, 2 Pu at 2.37 Å and 2 Hg at 2.60 Å", "F2": "1 Pu at 2.16 Å and 2 Hg at 2.63 Å"}, "shortest_distances_of_other_pairs_Å": {"Hg–Hg": 3.54}, "lowest_mixture_of_other_formulas": [{"formula": "PuF4", "space_group": "C2/c", "share_of_atoms": 0.417, "formation_energy_eV_per_atom": -3.907, "structure_is_from": "the Materials Project"}, {"formula": "Hg2OF2", "space_group": "Cmcm", "share_of_atoms": 0.417, "formation_energy_eV_per_atom": -1.203, "structure_is_from": "our own calculations"}, {"formula": "HgO", "space_group": "Pnma", "share_of_atoms": 0.167, "formation_energy_eV_per_atom": -0.448, "structure_is_from": "the Materials Project"}], "energy_above_that_mixture_meV_per_atom": -8}, "structure": {"cell": {"a": 7.302, "b": 12.142, "c": 4.108}, "sites": [["Hg", "2a", 0, 0, 0], ["Hg", "4e", 0.25, 0.25, 0], ["Pu", "2c", 0.5, 0, 0.5], ["O", "4i", 0, 0.1655, 0], ["F", "4i", 0, 0.4028, 0], ["F", "8q", 0.2257, 0.3845, 0.5]], "relaxed_in": "r²SCAN+rVV10", "before_relaxation": {"source": "a calculated one from the Alexandria database", "space_group": "C2/m", "cell": {"a": 12.295, "b": 7.041, "c": 5.147, "beta": 92.36}, "sites": [["Hg", "2a", 0, 0, 0], ["Hg", "4e", 0.25, 0.25, 0], ["Pu", "2d", 0, 0.5, 0.5], ["O", "4i", 0.1619, 0, 0.897], ["F", "4i", 0.394, 0, 0.1545], ["F", "8j", 0.0976, 0.277, 0.3446]]}}, "notes_on_the_results": {"notes": ["The lowest orders that were compared lie within 1 meV per magnetic atom of each other, so in this method the crystal would order only below about 10 K, if at all, unless other pairs of spins couple more strongly.", "The crystal's relaxation began in space group C2/m with 12 atoms in the primitive cell, and ended within 0.03 Å of the higher symmetry of space group Cmmm.", "Through its 2 O, Hg1 shares corners with 4 Hg (Hg–O–Hg 119°). Through its 2 O and 6 F, Hg2 shares edges with 4 Hg and 4 Pu, and corners with 2 Hg. Through its 8 F, Pu shares edges with 8 Hg and 2 Pu.", "The crystal's strongest bonds, judged by their lengths, formed layers before its relaxation, and now form a three-dimensional network. A bond that joins them, Pu–F, has shortened from 3.66 to 2.37 Å.", "Started from a learned potential's guess instead, DFT relaxes the crystal into another form, which isn't clearly lower.", "The formation energy is relative to solid Hg, distorted δ-Pu (not its usual form, antiferromagnetic in r²SCAN+rVV10, unlike the real metal), O₂ molecules and F₂ molecules.", "The magnetic order is undecided, since the lowest states are too close to rank with confidence.", "The band gap is direct, at Γ. Both edges of the gap belong to the majority spin. r²SCAN puts the filled 5f levels of plutonium too high and the empty ones too low, so the real gap may be much wider than r²SCAN's, as it was by 1.5 to 2 eV in our tests of three dioxides."]}, "run_times": {"relaxation_and_ground_state": ["The learned potential PET-OMat, first guess at the structure, which DFT may not use (12 atoms): 17 s on 4 vCPUs (Intel Xeon).", "r²SCAN+rVV10 single point, 11 runs (spin-polarised): from 26 s (12 atoms, 40 k-points, light settings) to 1.8 min (12 atoms, 48 k-points) on 4 vCPUs (Intel Xeon), summing to 8.5 min.", "r²SCAN+rVV10 single point, 14 runs (spin-polarised, light settings): from 11 s (24 atoms, 15 k-points) to 2.4 min (24 atoms, 48 k-points) on 16 vCPUs, summing to 11 min.", "r²SCAN+rVV10 relaxation, 18 runs (spin-polarised): from 39 s (12 atoms, 48 k-points, 7 steps) to 5.3 min (24 atoms, 36 k-points, 12 steps) on 16 vCPUs, summing to 43 min.", "r²SCAN+rVV10 single point with band energies, 2 runs (12 atoms, 288 k-points, spin-polarised): 67 s (bands at 32 k-points) and 1.8 min (bands at 107 k-points) on 16 vCPUs (Intel Xeon).", "r²SCAN+rVV10 single point with band energies (12 atoms, 36 k-points, bands at 13 k-points, spin-polarised): 62 s on 4 vCPUs (Intel Xeon).", "r²SCAN+rVV10+SOC single point with band energies, 2 runs (12 atoms, 36 k-points): 80 s (bands at 13 k-points) and 6.1 min (with a search for the band edges over many further k-points) on 16 vCPUs (Intel Xeon).", "Together these used 18 vCPU-hours."]}}